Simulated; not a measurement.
{"title": "Diffusion of V through OsAl, by Os vacancies", "series": ["Guests in OsAl, on the Os site", "V in intermetallic compounds, on a host atom's site"], "method": "Plane-wave PAW DFT in our DFT code, in a neutral periodic cell of the ideal crystal, of fixed size, at 0 K, with no zero-point energy or spin–orbit coupling. The learned potential PET-MAD-S 1.6 proposed starting structures, and gives none of the values. r²SCAN relaxed them with quicker settings: a 2×2×2 k-mesh, a smearing of 0.2 eV, coarser grids, larger cores for a host's late metals, and plane waves that fade out around 390 eV. r²SCAN's energies are single points at those structures, on a 5×5×5 mesh (interpolated from a coarser one) with that cutoff at 570 eV and a search for lower electronic and magnetic states, and are extrapolated from a smearing of 0.1 eV to none. PBEsol, RPBE and optB86b-vdW gave single points on the coarse mesh, with spin only where r²SCAN has moments and with those structures stretched to each one's own lattice, and take r²SCAN's correction for the mesh.", "search": "The potential found 7 forms and tried 49 paths between them. r²SCAN then made 10 relaxations, screened the saddles that could matter by single points, and made 9 climbing-image elastic bands, from bent starts. No saddle's vibrations were calculated. The search allows one vacancy, within 5.4 Å of the guest, and at most one host atom on a wrong site, so it leaves out clusters of vacancies. This is diffusion through the perfect lattice, while in a real film grain boundaries are often much faster.", "definitions": "The migration barrier is the highest saddle of the lowest path found on which the guest can travel without end, over the defect's lowest form. The pair has to travel as a whole, so the vacancy must also get round the guest, or leave it and come back. A binding energy is positive where the two attract. The activation energies are the highest saddle over the lone guest on its site, with and without the cost of making the vacancy, and hold at low temperature while few guests are paired. But where a vacancy costs less than the binding energy, most guests on these sites are paired in equilibrium, so the one with equilibrium vacancies counts from the pair, and equals the migration barrier. Clusters aren't allowed for. A guest that prefers another sort of site has to pay that difference too. A removed host atom goes to a reservoir at either of two limits. Each is where the host meets that pure element (hexagonal close-packed Os; face-centred cubic Al) or, if that comes first, where the other element's vacancies cost nothing. Each method has its own limits, which are named as in r²SCAN. These are outer bounds, which ignore antisites, the host's other compounds and any that the guest would form. A relaxation volume is by how much the defect would swell a free crystal, and directions are on the conventional cell's three axes.", "known_errors": "Against measurements, the main method's activation energies with equilibrium vacancies, taken at a pure element's chemical potential or midway between the two and not at these records' narrower limits, were 51% off on average (2.25 eV, and at worst 101% too high, for Mo in MoSi₂) for 10 cases in TiC, ZrC, NbC, NiAl, MoSi₂, TiSi₂, CoSi₂ and TiN, and 9 were too high. That misses our mark for the values. The other functionals erred alike. The cell's size and the search's limits explain a part. The rest, which wasn't tested, is probably that real samples are off stoichiometry, and diffuse by clusters of defects or along boundaries. So diffusion in a real film may be many decades faster. The barrier wasn't checked apart from the other terms. In tests, a final mesh 1.6 times as dense moved 9 barriers by 0.01 eV on average (0.4% of their size, and 0.03 eV at most), and 21 vacancies' formation energies by 0.03 eV on average (1.4% of their size, and 0.13 eV at most). Cells of twice the size moved 14 barriers by 0.09 eV on average (3.0% of their size, and 0.39 eV at most), and 12 vacancies' formation energies by 0.07 eV on average (2.3% of their size, and 0.29 eV at most). VASP in our DFT code's place moved 7 barriers by 0.01 eV on average (0.3% of their size, and 0.02 eV at most), and 4 vacancies' formation energies by 0.01 eV on average (0.3% of their size, and 0.02 eV at most). The search can miss a lower path or form. Of 53 routes that a test searched again, twice as hard and with other potentials, 4 ended with a saddle or a resting form over 0.1 eV lower, and 2 with one that much higher, by up to 23% of the barrier. Binding energies are less sure in proportion. The denser mesh moved 7 of them by 0.03 eV on average (9% of their size, and 0.06 eV at most), and the larger cells moved 10 by 0.04 eV (10%, and 0.14 eV at most).", "doubts": ["Some of these results are doubtful; see the notes after them."], "host": {"name": "OsAl", "structure": "CsCl type", "space_group": "Pm-3m (221)", "r²SCAN lattice constants, Å": [2.998, 2.998, 2.998], "r²SCAN bulk modulus, GPa": 253, "supercell": "108 sites, at least 12.72 Å from their images", "formation energy, eV per atom": {"r²SCAN": -0.44, "PBEsol": -0.35, "RPBE": -0.36, "optB86b-vdW": -0.37}, "r²SCAN mean Bader charges, e": {"Os": -2.29, "Al": 2.29}, "r²SCAN chemical potentials, in eV from the pure elements'": {"Os-rich": {"Os": 0.0, "Al": -0.89}, "Al-rich": {"Os": -0.89, "Al": 0.0}}}, "values": {"migration barrier, eV": {"PBEsol": 3.01, "RPBE": 2.79, "optB86b-vdW": 2.85}, "vacancy's formation energy, eV": {"against pure Os": {"r²SCAN": 1.46, "PBEsol": 1.39, "RPBE": 1.25, "optB86b-vdW": 1.36}, "Os-rich": {"r²SCAN": 1.46, "PBEsol": 1.39, "RPBE": 1.25, "optB86b-vdW": 1.36}, "Al-rich": {"r²SCAN": 0.57, "PBEsol": 0.69, "RPBE": 0.53, "optB86b-vdW": 0.63}}, "activation energy with equilibrium vacancies, eV": {"Os-rich": {"PBEsol": 3.79, "RPBE": 3.46, "optB86b-vdW": 3.61}, "Al-rich": {"PBEsol": 3.08, "RPBE": 2.79, "optB86b-vdW": 2.87}}, "r²SCAN binding energy of a pair 5.19 Å apart, partly with the quicker settings, eV": 0.08, "the path's highest hop that moves the guest": {"in which": "an atom of Al moves 2.39 Å and the guest moves 2.29 Å", "its top over the lowest pair, eV": {"r²SCAN": 2.1, "PBEsol": 1.9, "RPBE": 1.78, "optB86b-vdW": 1.83}}, "directions": "That barrier is for travel in all three dimensions."}, "rates": {"about": "Each is log₁₀ of a rate in s⁻¹, as ν exp(−E/kT) with that functional's energy. ν is 2.9 THz, the frequency in a sine-shaped well of the limiting hop's r²SCAN height, length and mass. That leaves out the entropy and the number of equivalent hops, which can add two or more decades, and an error of 0.1 eV is 0.75 decades at 400 °C.", "one pair's passages over the highest saddle": {"100 °C": {"r²SCAN": -27.8, "PBEsol": -28.2, "RPBE": -25.2, "optB86b-vdW": -26.0}, "400 °C": {"r²SCAN": -9.8, "PBEsol": -10.0, "RPBE": -8.4, "optB86b-vdW": -8.9}, "800 °C": {"r²SCAN": -1.5, "PBEsol": -1.7, "RPBE": -0.6, "optB86b-vdW": -0.9}}}, "the lowest form, in r²SCAN": {"form": "The guest is on a site of Al, 0.1 Å from its centre. Empty or shared site: Os (2.5 Å from the guest). An atom of Al (2.7 Å from the guest) stands on a site of Os.", "guest's nearest atoms' distances, Å": {"Os": [2.48, 2.57, 2.57, 2.58, 2.58, 2.6], "Al": [2.67, 2.9, 2.91, 2.99, 3.03, 3.11, 3.12]}, "guest's Bader charge, e": 1.2, "guest's Bader volume, Å³": 9.5, "guest's moment, μB": 0.0, "relaxation volume, Å³": 0.0, "atoms around the guest (x y z from it, Å)": "Os -1.41 1.47 -1.41; Os 1.56 -1.51 -1.37; Os -1.37 -1.51 1.57; Os -1.44 1.48 1.55; Os 1.55 1.48 -1.44; Os 1.54 1.41 1.54; Al 1.54 -1.53 1.54; Al 0.05 -0.06 -2.90; Al -2.91 -0.05 0.05; Al 0.08 2.99 0.08; Al -0.04 -3.03 -0.04; Al 0.01 0.04 3.11; Al 3.12 0.04 0.02"}, "the highest saddle, in r²SCAN": {"on a hop in which": "an atom of Os moves 2.99 Å", "that atom's nearest atoms' distances, Å": {"V": [2.35], "Al": [2.39, 2.42, 2.45]}, "guest's nearest atoms' distances, Å": {"Os": [2.35, 2.41, 2.41, 2.52, 2.53, 2.56], "Al": [2.73, 2.83, 2.89, 2.96, 3.03]}, "guest's Bader charge, e": 1.11, "guest's Bader volume, Å³": 8.8, "guest's moment, μB": 0.0, "relaxation volume, Å³": 5.8, "atoms around the guest (x y z from it, Å)": "Os -0.09 -1.64 -1.68; Os -1.55 1.27 1.33; Os 1.52 1.31 1.33; Os 1.42 1.24 -1.67; Os 1.36 -1.71 1.28; Os -1.46 1.25 -1.69; Al -1.52 -1.75 1.44; Al -0.02 2.83 -0.17; Al 0.04 -0.14 2.88; Al 2.93 -0.27 -0.23; Al -3.01 -0.20 -0.28; Al -0.01 0.00 -3.43; Al 0.01 -3.43 -0.06"}, "path": {"about": "Energies here are r²SCAN's with the quicker settings, over form A, which is the lowest with the final ones. These hops can be repeated without end, and each round advances the guest by 2.12 Å along [1 -1 0] on average.", "forms": {"A": {"energy, eV": 0.0, "form": "The guest is on a site of Al, 0.1 Å from its centre. Empty or shared site: Os (2.5 Å from the guest). An atom of Al (2.7 Å from the guest) stands on a site of Os."}, "B": {"energy, eV": -0.03, "form": "The guest is on a site of Al, 0.13 Å from its centre. Empty or shared site: Os (2.7 Å from the guest). An atom of Al (2.8 Å from the guest) stands on a site of Os."}, "C": {"energy, eV": 0.65, "form": "The guest is on a site of Os, 0.26 Å from its centre. Empty site: Os (4.1 Å from the guest)."}}, "hops": [{"from": "B", "to": "A", "in which": "an atom of Os moves 2.99 Å", "top, eV": 3.0}, {"from": "A", "to": "C", "in which": "an atom of Al moves 2.39 Å and the guest moves 2.29 Å", "top, eV": 2.11}, {"from": "C", "to": "A", "in which": "the guest moves 2.57 Å and an atom of Al moves 2.55 Å", "top, eV": 2.11}, {"from": "A", "to": "A", "in which": "an atom of Al moves 2.45 Å and an atom of Al moves 2.45 Å", "top, eV": 1.35}, {"from": "A", "to": "B", "in which": "an atom of Os moves 2.99 Å", "top, eV": 3.0}]}, "notes_on_the_results": {"doubts": ["A host atom's hop limits the path, and atoms can take wrong sites well under its top. Cycles with two host atoms on wrong sites weren't tried, so the barrier is an upper bound.", "The host's atoms are arranged otherwise in the lowest pair than round the lone vacancy. The other methods take r²SCAN's choice for each, which may itself make their binding energies differ."]}, "run_times": ["r²SCAN relaxation of the perfect supercell, in our DFT code (108 atoms): 31 s on 16 vCPUs (AMD EPYC).", "r²SCAN single points at the full cutoff, on the fine mesh with a search for lower electronic states, and on the coarse mesh, in our DFT code, 7 runs (107 to 108 atoms): 30 to 52 s each on one H100.", "single points in PBEsol, RPBE, optB86b-vdW, in our DFT code, 4 runs (107 to 108 atoms): 16 to 45 s each on one H100.", "relaxations of a reference crystal or molecule in each functional, in our DFT code, 8 runs (1 to 2 atoms): 5 to 28 s each on 8 vCPUs (AMD EPYC, AMD EPYC 9755).", "a search for forms and paths with the learned potential PET-MAD-S 1.6, which only proposes structures (107 atoms): 974 s on 8 vCPUs (AMD EPYC).", "a stretch of the search for the lowest path, which is many r²SCAN relaxations and elastic bands, in our DFT code (107 atoms): 336 s on one H100.", "a search for single sites' forms with the learned potential PET-MAD-S 1.6, which only proposes structures, 2 runs (107 to 108 atoms): 126 to 306 s each on 4 vCPUs (AMD EPYC, Intel Xeon).", "r²SCAN relaxations of one site, in our DFT code, 2 runs (107 to 108 atoms): 28 to 1,122 s each on 8 vCPUs (AMD EPYC, AMD EPYC 9755)."]}